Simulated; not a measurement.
{"formula": "Ag2Al2Se3S", "space_group": "C2", "property": "point defect", "of": {"defect": "N on Se's site", "site": ["Se", "4c", 0.2539, 0.7348, 0.7204]}, "method": {"name": "DD-RSH-CAM supercell at one k-point, with the atoms held where r²SCAN left them after a search in PBEsol, and corrected for its size", "program": "VASP 6.6.1, with our DFT code for the band gap and the permittivities, and pydefect 0.10.1 for the correction", "known_error": "Four deep acceptors' levels were 0.4 to 1.2 eV deeper than measured."}, "notes": ["Charges from +1 to −1 were calculated, in a supercell of 48 atoms whose images lie 10.9 Å apart. There, at one mean-value k-point, away from Γ, VASP relaxed nine defect structures with PBEsol, and then, with r²SCAN, the best at each charge that the defect held. A relaxation stops, often at its first step in the second functional, once it is predicted to gain under 4 meV more in the first or 8 meV in the second, and that gain is counted. One that runs out of steps may have up to 50 meV left. The size correction (after Kumagai and Oba) uses a static permittivity of 8.0 to 8.5 by axis. Of two sites it is on the one that is lowest at a charge of −1, by 0.03 eV in PBEsol. Its other charges were started only there, and on another site its levels may differ.", "Only the nearest neighbours are listed, so longer bonds may be left out.", "The remaining notes are on the crystal's structure and ground state.", "r²SCAN puts Cu's and Ag's filled d levels too high, so such a compound's gap is typically 0.6 to 1.1 eV too narrow, and can close."], "caution": "Some of these results are doubtful; see the notes after them.", "structure": {"cell": {"a": 12.223, "b": 5.982, "c": 5.883, "beta": 118.28}, "sites": [["Ag", "4c", 0.1158, 0, 0.8415], ["Al", "4c", 0.1233, 0.489, 0.3775], ["Se", "2a", 0, 0.7069, 0], ["Se", "4c", 0.2539, 0.7348, 0.7204], ["S", "2b", 0, 0.296, 0.5]], "relaxed_in": "r²SCAN", "starting_structure": "a calculated one from the Open Quantum Materials Database"}, "values": {"host_band_gap_eV": 3.13, "stable_charges": [0, -1], "further_charges_may_be_stable": true, "transition_levels": [{"charges": "0/-1", "above_valence_band_eV": 0.69, "below_conduction_band_eV": 2.43}]}, "ground_state": {"method": "r²SCAN", "program": "our DFT code", "energy_above_hull_meV_per_atom": 3, "magnetic_order": "none"}, "notes_on_the_results": {"notes": ["VASP then ran DD-RSH-CAM on three of the defect's structures and on the perfect cell, with the atoms held. Those are the states that were stable in r²SCAN or might become so, and the hybrid hasn't tested any other charge. The valence-band top is the perfect cell's highest level, moved by r²SCAN's step from its k-point to the true top, and the gap of 3.1 eV is DD-RSH-CAM's by our DFT code. DD-RSH-CAM's share of exact exchange falls from 100% at short range to 17% at long range, which is the inverse of the crystal's electronic permittivity, and is half way between at 0.4 Å.", "As the Fermi level rises through the gap, the defect's charge goes from 0 to −1. (0/−1) lies 0.69 eV above the valence-band top and 2.43 eV below the conduction-band bottom. No positive state was found to be stable in the gap (but no starting structure put a second hole into the first one's distortion).", "Counting from the valence-band top, the study from r²SCAN's energies, in HSE06's gap of 2.5 eV, has (0/−1) at 0.55 eV. That puts (0/−1) 1.95 eV below HSE06's conduction-band bottom. That study's energy at a charge of 0 isn't plain r²SCAN's, whose self-interaction tends to spread a carrier. The trapped hole's energy is taken from its orbital, as calculated in the same structure without that carrier.", "At a charge of −1, it has 2 Al at 1.80 Å and 2 Ag at 2.27 Å, where Se had 2 Al at 2.39 Å and 2 Ag at 2.65 to 2.69 Å, and lies 0.4 Å off the site, and 2 Ag atoms have moved 0.6 to 0.7 Å towards the defect's site. At a charge of 0, with one unpaired electron and 55% of the atoms' spin on one N, it has 2 Al at 1.86 Å and 2 Ag at 2.24 Å, where Se had 2 Al at 2.39 Å and 2 Ag at 2.65 to 2.69 Å, and lies 0.4 Å off the site, and 2 Ag atoms have moved 0.7 to 0.8 Å towards the defect's site.", "With self-interaction taken out, the study in r²SCAN traps a hole 0.55 eV from the valence-band top, at a charge of 0. Methods can differ by half an eV or more on such a carrier, even on one structure.", "At a charge of +1 at least one starting structure didn't settle, or rearranged the whole cell, and is left out."]}, "run_times": {"this_property": ["Our DFT code, r²SCAN DFPT permittivity and Born charges with their ground state (8 atoms, 75 k-points, further k-points of its own for the field's response): 77 s on 4 vCPUs (Intel Xeon 6975P-C).", "Our DFT code, RPA@r²SCAN dielectric matrix at one q-point with its ground state (8 atoms, 4 k-points, 790 empty bands, 150 eV screening cutoff): 17 s on 16 vCPUs (AMD EPYC).", "Our DFT code, DD-RSH-CAM single point (8 atoms, 60 k-points): 64 s on 16 vCPUs (AMD EPYC).", "Our DFT code, DD-RSH-CAM's screened stand-in single point with band energies (8 atoms, 60 k-points, bands at 3 k-points): 92 s on 16 vCPUs (AMD EPYC).", "Our DFT code, r²SCAN single point (8 atoms, 60 k-points): 11 s on 4 vCPUs (AMD EPYC).", "Our DFT code, HSE06 single point with band energies (8 atoms, 60 k-points, bands at 3 k-points): 76 s on 16 vCPUs (AMD EPYC).", "Our DFT code, r²SCAN single point with band energies (8 atoms, 5×5×5 k-mesh, bands at 4 k-points): 15 s on 4 vCPUs (AMD EPYC).", "Our DFT code, r²SCAN DFPT Γ-point phonons, permittivity and Born charges with their ground state (8 atoms, 75 k-points, further k-points of its own for the field's response): 47 s on 16 vCPUs (AMD EPYC).", "pydefect, finite-size charge corrections, 15 runs: 2 to 3 s each on 4 vCPUs (AMD EPYC), summing to 42 s.", "Its runs, timed or not, include those on the perfect crystal, and the semilocal search for the defect's structures."]}}